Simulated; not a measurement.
{"series": "Responses to fields and strains: ZrO2 with 2n Y on cation sites and n anion vacancies, in a cell of 32 formula units, with the dopants filling adjacent cation planes in turn, normal to the polar phase's c axis, stress-free", "what_changes": "the number n", "about": "These values are gathered from the members' own records, and the series may have further members that aren't given here. A pair of members is compared in the methods that have both. The methods disagree on it if two put it in opposite orders, each by more than any stated margin, and it's otherwise too close to tell if one is within that margin. Signs are counted likewise. A percentage is null where the mean size is within the margin. Agreement between methods doesn't show that they're right.", "quantities": [{"quantity": "the polar phase's mean static permittivity", "methods_and_checks": ["DFT, for one domain at 0 K, from structures that the learned potential PET-MAD proposed. Each functional has its own relaxations. Against measurements, the static permittivity of stress-free cells in r²SCAN+rVV10 had errors of −31 to +145% (8 values) in HfO2 and its alloys and −11 to +27% (6 values) in ZrO2 and its alloys."], "members": [{"member": "n = 0 (Zr32O64)", "r²SCAN+rVV10": 25.0, "r²SCAN": 25.8, "PBEsol": 26.4, "LDA": 24.5, "HSE06": 24.8}, {"member": "n = 1 (Zr30Y2O63)", "r²SCAN+rVV10": 28.1, "r²SCAN": 28.9, "PBEsol": 29.7, "LDA": 28.9, "HSE06": 27.6}, {"member": "n = 2 (Zr28Y4O62)", "note": "In every method the polar cell lies 40 to 41% of the way from the pure phase to the tetragonal phase, so its piezoelectric constants can be far from an undistorted one's. The polar phase's ions don't respond linearly to fields of ±1 MV/cm in r²SCAN+rVV10, so its linear values may hold only for much smaller ones.", "r²SCAN+rVV10": 33.0, "r²SCAN": 30.9, "PBEsol": 33.4, "HSE06": 28.8}], "agreement": {"margin": 0.3, "all methods": {"on_each_member's_sign": {"agree": 3, "disagree": 0}, "on_each_pair's_order": {"agree": 3, "disagree": 0}}, "r²SCAN against r²SCAN+rVV10": {"on_each_member's_sign": {"agree": 3, "disagree": 0}, "on_each_pair's_order": {"agree": 3, "disagree": 0}, "mean_difference": -0.167, "mean_absolute_difference_as_percent_of_the_mean_size": 4.3, "mean_absolute_difference_in_changes_between_members_as_percent_of_their_mean_size": 36.3}, "PBEsol against r²SCAN+rVV10": {"on_each_member's_sign": {"agree": 3, "disagree": 0}, "on_each_pair's_order": {"agree": 3, "disagree": 0}, "mean_difference": 1.13, "mean_absolute_difference_as_percent_of_the_mean_size": 3.9, "mean_absolute_difference_in_changes_between_members_as_percent_of_their_mean_size": 15.0}, "HSE06 against r²SCAN+rVV10": {"on_each_member's_sign": {"agree": 3, "disagree": 0}, "on_each_pair's_order": {"agree": 3, "disagree": 0}, "mean_difference": -1.63, "mean_absolute_difference_as_percent_of_the_mean_size": 5.7, "mean_absolute_difference_in_changes_between_members_as_percent_of_their_mean_size": 50.0}, "LDA against r²SCAN+rVV10": {"on_each_member's_sign": {"agree": 2, "disagree": 0}, "on_each_pair's_order": {"agree": 1, "disagree": 0}, "mean_difference": 0.15, "mean_absolute_difference_as_percent_of_the_mean_size": 2.4, "mean_absolute_difference_in_changes_between_members_as_percent_of_their_mean_size": 41.9}}}, {"quantity": "the polar phase's e33, in C/m²", "methods_and_checks": ["DFT, for one domain at 0 K, from structures that the learned potential PET-MAD proposed. Each functional has its own relaxations. Signs are for an axis along the polarisation, as counted from the fluorite structure. This quantity wasn't checked against measurements in HfO2 or ZrO2."], "members": [{"member": "n = 0 (Zr32O64)", "r²SCAN+rVV10": -1.66, "r²SCAN": -1.48, "PBEsol": -1.56, "LDA": -1.78, "HSE06": -1.41}, {"member": "n = 1 (Zr30Y2O63)", "r²SCAN+rVV10": -0.83, "r²SCAN": -0.65, "PBEsol": -0.71, "LDA": -0.77, "HSE06": -0.55}, {"member": "n = 2 (Zr28Y4O62)", "note": "In every method the polar cell lies 40 to 41% of the way from the pure phase to the tetragonal phase, so its piezoelectric constants can be far from an undistorted one's. The polar phase's ions don't respond linearly to fields of ±1 MV/cm in r²SCAN+rVV10, so its linear values may hold only for much smaller ones.", "r²SCAN": 0.47, "PBEsol": 0.64, "HSE06": 0.42}]}, {"quantity": "the polar phase's d33 with its plane clamped, in pm/V", "methods_and_checks": ["DFT, for one domain at 0 K, from structures that the learned potential PET-MAD proposed. Each functional has its own relaxations. Signs are for an axis along the polarisation, as counted from the fluorite structure. This quantity wasn't checked against measurements in HfO2 or ZrO2."], "members": [{"member": "n = 0 (Zr32O64)", "r²SCAN+rVV10": -4.43, "r²SCAN": -3.9, "PBEsol": -4.29, "LDA": -4.76, "HSE06": -3.56}, {"member": "n = 1 (Zr30Y2O63)", "r²SCAN+rVV10": -2.0, "r²SCAN": -1.54, "PBEsol": -1.73, "LDA": -1.75, "HSE06": -1.21}, {"member": "n = 2 (Zr28Y4O62)", "note": "In every method the polar cell lies 40 to 41% of the way from the pure phase to the tetragonal phase, so its piezoelectric constants can be far from an undistorted one's. The polar phase's ions don't respond linearly to fields of ±1 MV/cm in r²SCAN+rVV10, so its linear values may hold only for much smaller ones.", "r²SCAN": 1.54, "PBEsol": 2.16, "HSE06": 1.35}]}, {"quantity": "the tetragonal phase's mean static permittivity", "methods_and_checks": ["DFT, for one domain at 0 K, from structures that the learned potential PET-MAD proposed. Each functional has its own relaxations. Against measurements, the static permittivity of stress-free cells in r²SCAN+rVV10 had errors of −31 to +145% (8 values) in HfO2 and its alloys and −11 to +27% (6 values) in ZrO2 and its alloys."], "members": [{"member": "n = 0 (Zr32O64)", "r²SCAN+rVV10": 48.7, "r²SCAN": 56.8, "PBEsol": 51.5, "LDA": 40.2, "HSE06": 52.3}, {"member": "n = 1 (Zr30Y2O63)", "r²SCAN+rVV10": 40.5, "r²SCAN": 46.5, "PBEsol": 43.0, "LDA": 35.3, "HSE06": 43.0}, {"member": "n = 2 (Zr28Y4O62)", "note": "In r²SCAN+rVV10, r²SCAN, PBEsol and HSE06 the tetragonal cell has distorted with the cell's own period, and only 62 to 71% of the Hf and Zr that could have eight bonds keep them. That can halve its permittivity. In r²SCAN+rVV10 the tetragonal cell would deform if it were wholly free, so its permittivity is only that of a held cell. The other methods weren't tested for that. The tetragonal phase's atoms moved further after its cell was relaxed, which leaves a stress of 0.4 GPa in r²SCAN+rVV10 and 0.4 GPa in PBEsol.", "PBEsol": 33.5, "LDA": 30.6, "HSE06": 32.7}]}, {"quantity": "the monoclinic phase's mean static permittivity", "methods_and_checks": ["DFT, for one domain at 0 K, from structures that the learned potential PET-MAD proposed. Each functional has its own relaxations. Against measurements, the static permittivity of stress-free cells in r²SCAN+rVV10 had errors of −31 to +145% (8 values) in HfO2 and its alloys and −11 to +27% (6 values) in ZrO2 and its alloys."], "members": [{"member": "n = 0 (Zr32O64)", "r²SCAN+rVV10": 19.8, "r²SCAN": 20.1, "PBEsol": 20.6, "LDA": 19.5, "HSE06": 19.2}, {"member": "n = 1 (Zr30Y2O63)", "r²SCAN+rVV10": 19.3, "r²SCAN": 19.7, "PBEsol": 20.2, "LDA": 19.0, "HSE06": 19.0}, {"member": "n = 2 (Zr28Y4O62)", "r²SCAN+rVV10": 18.8, "r²SCAN": 19.3, "PBEsol": 19.7, "LDA": 18.5, "HSE06": 18.6}], "agreement": {"margin": 0.2, "all methods": {"on_each_member's_sign": {"agree": 3, "disagree": 0}, "on_each_pair's_order": {"agree": 2, "disagree": 0, "too_close_to_tell": 1}}, "r²SCAN against r²SCAN+rVV10": {"on_each_member's_sign": {"agree": 3, "disagree": 0}, "on_each_pair's_order": {"agree": 3, "disagree": 0}, "mean_difference": 0.4, "mean_absolute_difference_as_percent_of_the_mean_size": 2.1, "mean_absolute_difference_in_changes_between_members_as_percent_of_their_mean_size": 20.0}, "PBEsol against r²SCAN+rVV10": {"on_each_member's_sign": {"agree": 3, "disagree": 0}, "on_each_pair's_order": {"agree": 3, "disagree": 0}, "mean_difference": 0.867, "mean_absolute_difference_as_percent_of_the_mean_size": 4.5, "mean_absolute_difference_in_changes_between_members_as_percent_of_their_mean_size": 10.0}, "LDA against r²SCAN+rVV10": {"on_each_member's_sign": {"agree": 3, "disagree": 0}, "on_each_pair's_order": {"agree": 3, "disagree": 0}, "mean_difference": -0.3, "mean_absolute_difference_as_percent_of_the_mean_size": 1.6, "mean_absolute_difference_in_changes_between_members_as_percent_of_their_mean_size": 0.0}, "HSE06 against r²SCAN+rVV10": {"on_each_member's_sign": {"agree": 3, "disagree": 0}, "on_each_pair's_order": {"agree": 2, "disagree": 0, "too_close_to_tell": 1}, "mean_difference": -0.367, "mean_absolute_difference_as_percent_of_the_mean_size": 1.9, "mean_absolute_difference_in_changes_between_members_as_percent_of_their_mean_size": 40.0}}}]}